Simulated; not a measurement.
{"formula": "TmFe4B", "space_group": "P6/mmm", "property": "surface energy and work function", "of": {"face": "(0 0 0 1)", "terminations": ["TmFe2, with 3 Fe at 2.00 Å beneath it as cut", "3 Fe, with TmB2 at 1.51 Å beneath it as cut"]}, "method": {"name": "r²SCAN on a slab", "program": "our DFT code", "known_error": "In our r²SCAN tests on four faces of Fe and Ni, work functions were 0.25 to 1.0 eV too low, and Fe's mean surface energy matched measurement; other magnets' are untested."}, "notes": ["The slab was started in the crystal's magnetic order, and no other was tried at the face.", "The surface stress is rough: in our test on one face of a metal, it went from 0.8 to 1.9 N/m with the mesh and the thickness.", "The moments are sizes, for each element's outermost atoms, however deep those lie. Each is within a sphere whose radius is about 0.4 of its atom's shortest bond, so a change in that bond at the face changes the value by that alone.", "The cut breaks 27.4 Fe–Fe (2.47 Å), 27.4 Tm–Fe (3.21 Å) and 4.6 Tm–Tm (3.52 Å) bonds per nm², for the two new faces together.", "The slab's two sides differ, so its energy and stress are their means, and any pair of numbers is in the order of the terminations.", "The slab is bare and stoichiometric. A learned potential (PET-OMat) chose its cut and starting positions, from which r²SCAN relaxed it, with its middle held. A reconstruction may have been missed, and no other thickness was tried.", "The remaining notes are on the crystal's structure and ground state.", "Tm is calculated as trivalent, with its 4f electrons held in the core, so their moment and levels are left out. Its PAW file is pslibrary's, regenerated with an added f projector that was set by agreement with VASP.", "r²SCAN puts the magnetic metals Cr, Fe and Co too low in energy beside many of their compounds, so one that has been made can seem unstable, most of all where that element is among its competing phases.", "r²SCAN can give a metal moments that are too large, or that the real one lacks, and can choose the wrong order."], "values": {"mean_surface_energy_J_per_m2": 2.46, "work_function_eV": [4.48, 4.71], "mean_tensile_surface_stress_averaged_over_directions_N_per_m": 1.0, "outer_atoms_move_out_from_slab_middle_A": [{"Tm": -0.18, "Fe": 0.02}, {"Fe": -0.04}], "moment_within_spheres_of_topmost_atoms_μB": [{"Fe": 2.94}, {"Fe": 2.54}], "their_moment_within_spheres_in_the_crystal_μB": [{"Fe": 2.77}, {"Fe": 2.22}]}, "structure": {"cell": {"a": 5.026, "c": 7.032}, "sites": [["Tm", "1a", 0, 0, 0], ["Tm", "1b", 0, 0, 0.5], ["Fe", "2c", "1/3", "2/3", 0], ["Fe", "6i", 0.5, 0, 0.285], ["B", "2d", "1/3", "2/3", 0.5]], "relaxed_in": "r²SCAN", "starting_structure": "a calculated one from the Materials Project", "slab": {"atoms": 24, "thickness_A": 14.1, "surface_cell": {"a": 5.03, "b": 5.03, "gamma": 120.0}}}, "ground_state": {"method": "r²SCAN", "program": "our DFT code", "energy_above_hull_meV_per_atom": 21, "magnetic_order_without_4f_moments": "ferromagnetic"}, "run_times": {"this_property": ["The learned potential PET-OMat, first guess at the structure, which DFT may not use (12 atoms): 10 s on 4 vCPUs (AMD EPYC).", "The learned potential PET-OMat, screening and relaxations of candidate slabs, 3 runs (at most 96 atoms): from 73 s (1 face) to 3.3 min (12 faces) on 16 vCPUs (AMD EPYC), summing to 5.8 min.", "Our DFT code, r²SCAN relaxation in a fixed cell, 4 runs (spin-polarised, cell with vacuum, 5 steps): from 46 s (24 atoms, 64 k-points) to 8.4 min (36 atoms, 64 k-points) on 16 vCPUs, summing to 19 min.", "Our DFT code, r²SCAN single point, 8 runs (spin-polarised): from 17 s (12 atoms, 1,210 k-points) to 8.9 min (36 atoms, 121 k-points, cell with vacuum) on 16 vCPUs, summing to 32 min.", "Together these used 15 vCPU-hours.", "These runs were for 4 cuts of its faces together."]}}